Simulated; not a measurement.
{"formula": "Ag2PdIrF8", "space_group": "P-1", "property": "effective masses", "method": {"name": "r²SCAN without spin–orbit coupling or phonons, as the bare bands' conductivity masses, averaged over each edge's carriers at 300 K", "program": "The DFT code and BoltzTraP2 26.3.1", "known_error": "We have no test on magnets or on bands as narrow as its electrons' and holes', whose masses depend strongly on the functional, and whose real carriers often hop as small polarons."}, "notes": ["A carrier's mass is the harmonic mean over directions.", "The distance to the next band is the least at one k-point, among the states within 0.1 eV of the edge.", "Spin–orbit coupling on its heavy atoms can change the masses markedly.", "The moments are held in their order, which a real crystal may have lost at 300 K. Another order, even of nearly the same energy, can halve or double a heavy mass.", "Values are capped at 50 mₑ. A heavier mass is only rough, and the interpolation's noise can make it far too light.", "The remaining notes are on the crystal's structure and ground state.", "The magnetic orders were compared without spin–orbit coupling, which is strong on Ir, and can change which is lowest.", "r²SCAN can choose the wrong magnetic order, or give one to a crystal that really has none."], "caution": "Some of these results are doubtful; see the notes after them.", "values": {"electron_mass_mₑ": "over 50", "electron_masses_by_direction_mₑ": {"at 9° from [1−10]": "over 50", "at 15° from [11−1]": "over 50", "at 16° from [101]": "over 50"}, "electron_density_of_states_mass_mₑ": 26, "effective_density_of_conduction_states_at_300_K_per_cm3": 3.3e+21, "distance_to_the_next_conduction_band_of_its_spin_eV": 0.77, "hole_mass_mₑ": 3.8, "hole_masses_by_direction_mₑ": {"at 5° from [1−10]": 1.5, "at 5° from the normal to the ab plane": 6.9, "at 5° from [110]": "over 50"}, "hole_density_of_states_mass_mₑ": 10, "effective_density_of_valence_states_at_300_K_per_cm3": 8e+20, "distance_to_the_next_valence_band_of_its_spin_eV": 0.0}, "structure": {"cell": {"a": 4.808, "b": 5.207, "c": 7.083, "alpha": 86.31, "beta": 89.76, "gamma": 86.41}, "sites": [["Ag", "2i", 0.4461, 0.5127, 0.7468], ["Pd", "1a", 0, 0, 0], ["Ir", "1b", 0, 0, 0.5], ["F", "2i", 0.1346, 0.1339, 0.7393], ["F", "2i", 0.1124, 0.291, 0.3424], ["F", "2i", 0.3071, 0.7342, 1.0094], ["F", "2i", 0.3451, 0.7976, 0.4657]], "relaxed_in": "r²SCAN", "starting_structure": "a calculated one from the Alexandria database"}, "ground_state": {"method": "r²SCAN", "program": "dft", "energy_above_hull_meV_per_atom": 25, "magnetic_order": "antiferromagnetic", "kind_of_order_is_decided_in_this_method": false}, "notes_on_the_results": {"notes": ["Electrons: 100 mₑ at 9° from [1−10], 240 at 15° from [11−1] and 580 at 16° from [101], with a harmonic mean of 190. Their density-of-states mass, with all bands and valleys, is 25.9 mₑ. At the edge's own wavevector, the next band of its spin lies 0.99 eV higher. Among the states within 0.1 eV of the edge, that vertical distance falls to about 0.77 eV.", "Holes: 1.53 mₑ at 5° from [1−10], 6.94 at 5° from the normal to the ab plane and 710 at 5° from [110], with a harmonic mean of 3.75. Their density-of-states mass, with all bands and valleys, is 10.0 mₑ. At the edge's own wavevector, the next band of its spin lies 0.10 eV lower. Among the states within 0.1 eV of the edge, that vertical distance falls to zero.", "The gap of these bands, 0.39 eV, is well under HSE06's, 1.73, so their edges may be other states than the real ones, or have other shapes.", "The magnetic cell is twice as large as the crystal's primitive cell. That folds the bands, so the next band can be the same one, brought from another wavevector.", "The remaining notes are on the crystal's structure and ground state.", "The magnetic order is undecided, since the lowest states are too close to rank with confidence.", "The gap depends on the order: in r²SCAN and on the same k-points, another state, with a net moment of 1.0 μB per formula unit, has a gap that is 0.13 eV narrower.", "Without a U, the gap in r²SCAN of a compound with moments on an open d shell can be several times too narrow."]}, "run_times": {"this_property": ["r²SCAN single point with band energies, 6 runs (24 atoms, 128 k-points, spin-polarised): from 35 s (bands at 2 k-points) to 91 s (bands at 320 k-points) on 16 vCPUs (AMD EPYC), summing to 6.9 min.", "BoltzTraP2, band interpolation and Boltzmann transport (24 atoms, 16 bands, 609 irreducible k-points): 9 s on 4 vCPUs (AMD EPYC).", "Together these used 1.8 vCPU-hours."]}}